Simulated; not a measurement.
{"defect": "a vacancy of O", "place": "1.7 Å from the electrode's outer plane at interface 1", "stack": "amorphous SiO₂ between W(110) electrodes with 1.8 more O per nm²", "series": ["A vacancy of O, in a stack of amorphous SiO₂ between W(110) electrodes with 1.8 more O per nm², by its depth", "A vacancy of O at the interface, for amorphous SiO₂ between electrodes, by the electrode"], "model": "The clean cell has 210 atoms and an area of 114 Å², with sides of 10.4 and 11.0 Å. It repeats the electrode and the oxide with no vacuum, so it's a shorted capacitor with two interfaces, whose outer planes of metal are 19.6 Å apart. The electrode is 5 atomic planes of bcc W(110). It has r²SCAN's lattice. The oxide has 2 O atoms beyond its formula for each interface. The learned potential PET-MAD melted the oxide and cooled it over 19 ps to its bulk's density, with springs that kept the electrode whole, the silica fully bonded and the layers from mixing. r²SCAN took the lowest of 2 such stacks, tried 28 local disturbances on it (none of the last round lowered it by over 0.06 eV), and relaxed its atoms and period. It is one model, and a real interface has many structures. A barrier comes from a straight line through the oxide's inner potentials, extended towards the metal, though in a glass they can bend. ", "method": "Plane-wave PAW DFT in our DFT code, with waves that fade out about a cutoff of 510 eV and end at 561, a shifted 2×2×1 k-mesh and 0.2 eV of Gaussian smearing, extrapolated to none. The meta-GGA r²SCAN relaxed all the atoms. The screened hybrid HSE06, the meta-GGA LAK and the GGA PBEsol are single points on its structures. Each functional's last run had a search for lower electronic states, and a free spin unless a note says otherwise. A hybrid gives the oxide the widest gap of these, and is the least suited to the metal. The learned potential PET-MAD relaxed 12 starts at this site. r²SCAN relaxed 2 of the resulting forms. Before r²SCAN's lowest form was chosen, another learned potential relaxed 64 distortions of the best so far, and r²SCAN relaxed 2 of the new forms that it gave. The lattice is the clean stack's. Every formation energy includes r²SCAN's step to a 4×4×1 mesh, which is +0.01 eV. The oxide's band edges are its bulk's in the same functional, lined up by the potential at its inner atoms. A glass's lie in the tails of its bands. The cell is neutral, so any charge on the defect comes from the electrodes, whose Fermi level sets it. Every value is for this cell's 8.8 × 10¹³ defects per cm², with no correction to a lone defect. Inside the oxide that density favours smaller charges, lowers a positive defect's levels and raises a negative one's. No value has vibrations or temperature.", "known_errors": "Against 10 measured barriers for electrons, in stacks with stoichiometric interfaces, HSE06 was 1.34 eV off on average (42% of their size), mostly too low. That failed our check, as it did no better between like cases than predicting no change. Against 8 measured barriers for electrons, in stacks with oxidised interfaces, HSE06 was 0.80 eV off on average (25% of their size), mostly too low. That failed our check, as it did no better between like cases than predicting no change. A defect's shift of the barrier had the measured sign in 9 of 9 cases in HSE06, as a median over sites, though 7 of those medians were under 0.1 eV. No formation energy or size of a shift was checked. Where this model's barriers differ from a real gate's, a defect inside the oxide can take another charge there, and its energy differs by about its charge times that. In r²SCAN, doubling the cell's area (at one k-point) lowered the formation energies of charged defects inside the oxide by 0.07 to 0.21 eV in HfO₂ (four cases, averaging 3.5% of their mean size) and by 0.4 to 0.5 eV in SiO₂ (three, 23%). It moved two in amorphous Al₂O₃ by −0.1 and +0.7 eV, the second of which had rebuilt the small cell's glass, and two at an interface by up to 0.06 eV. A harder search, from other random starts, agreed within 0.02 eV in 22 of 23 sampled cases, and lowered one O vacancy in a glass by 1.4 eV (23%). Both used only PET-MAD. Further starts from another learned potential lowered 5 of 50 cases by over 0.1 eV, by a median of 0.4 eV (19%) and up to 4.8, and the method says whether this case had those. No search annealed, so a lower form can still be missed, above all in a glass.", "notes": ["The barrier's shift is this form's, and not the defect's in general. In r²SCAN another form, in which no atom has left its site, is 0.85 eV higher, and at this cell's density shifts it by +0.37 eV instead of +0.12.", "In LAK the program warned that some Bader basins are unstable, as they can be in a metal, so those atoms' charges are less sure."], "conventions": "A formation energy exchanges atoms with O₂ molecules. Edges and peaks count from the Fermi level, and the near atoms' places from the defect, with z rising through the oxide from interface 1 to 2. The barrier runs from the Fermi level to the oxide's conduction edge. The bands' shift fades towards a far electrode because the two are shorted. The barrier's shift follows that of the bands back to the nearer interface, and a positive one raises the electrode's effective work function. A peak is one in the density of Kohn–Sham states on the oxide's atoms near the defect, between −5 and +2.8 eV, and isn't a charge transition level. An orbital of both spins that lay wholly on those atoms would count as two states. The energy of moving this site's O atom elsewhere is the vacancy's formation energy plus that of the O in its new place, in a separate cell with r²SCAN's structure, so the two don't interact. A negative scavenging energy means that the electrode's interior would take it. An O that is added at the interface often takes another's site and pushes that one along it or into the oxide, so its energy depends on this model's structure.", "the_site_in_the_clean_stack_in_r²SCAN": [{"atom": "O120", "bonds_angstrom": ["Si 1.64", "W 2.18", "W 2.18"], "bader_charge": -1.47}], "formation_energy_eV": {"HSE06": 3.73, "LAK": 3.9, "r²SCAN": 3.96, "PBEsol": 3.67}, "scavenging_energies_eV": {"between the electrode's inner atoms": {"HSE06": 4.6, "LAK": 4.6, "r²SCAN": 4.37, "PBEsol": 3.88}}, "moving_its_O_to_the_nearer_interface_eV": {"HSE06": -0.28, "LAK": -0.22, "r²SCAN": -0.28, "PBEsol": -0.55}, "electron_barrier_of_the_clean_interface_eV": {"HSE06": 2.82, "LAK": 2.27, "r²SCAN": 2.51, "PBEsol": 2.14}, "shift_of_that_barrier_eV": {"HSE06": 0.12, "LAK": 0.12, "r²SCAN": 0.12, "PBEsol": 0.12}, "agreement_of_the_functionals": {"formation_energy": "the same sign in all, with a spread of 0.29 eV, or 8% of its mean size", "shift_of_the_barrier": "the same sign in all, with a spread of 0.00 eV, or 0% of its mean size"}, "relaxed_structure": {"r²SCAN": {"bonds_angstrom": {"Si142": {"O83": 1.64, "O139": 1.65, "O189": 1.71, "W74": 2.65, "W78": 3.04}, "W73": {"O189": 2.09, "O109": 2.27, "W74": 2.65, "W61": 2.73, "W69": 2.77, "W56": 2.79, "W57": 3.16, "W60": 3.17, "W78": 3.25}, "W74": {"Si142": 2.65, "W73": 2.65, "W78": 2.68, "W57": 2.75, "W75": 2.76, "W70": 2.78, "W62": 2.8, "W61": 3.13, "W69": 3.16, "W79": 3.2, "W58": 3.21}}, "distances_across_the_vacancy_angstrom": {"W73–W74": {"now": 2.65, "clean": 2.71}, "Si142–W73": {"now": 2.69, "clean": 2.84}, "Si142–W74": {"now": 2.65, "clean": 3.41}}, "new_bonds_between_host_atoms_angstrom": {"W74–Si142": 2.65, "W78–Si142": 3.04}, "largest_move_of_a_host_atom_angstrom": {"within 5 Å": 1.13, "beyond": 0.61}, "near_atoms_angstrom": {"Si142": [-0.1, -1.03, 0.57], "O139": [0.39, -0.03, 1.79], "W74": [-1.2, -0.06, -1.63], "W73": [1.38, -0.66, -1.64], "O189": [1.26, -1.91, 0.03], "O83": [-1.0, -2.08, 1.47], "W69": [1.11, 2.09, -1.83], "O109": [3.12, -0.11, -0.3], "O138": [-1.71, 2.63, 0.55], "Si163": [1.47, 0.4, 2.89], "W70": [-1.5, 2.7, -1.39], "W78": [-1.11, -2.74, -1.73], "O104": [2.72, 1.06, 2.12], "Si107": [-2.36, -2.88, 1.35], "Si183": [3.81, 0.79, 0.96], "W57": [-0.07, 1.03, -3.88], "W77": [1.63, -3.4, -1.54], "W61": [0.21, -1.71, -3.88], "W75": [-3.87, 0.63, -1.8], "W79": [-3.72, -2.04, -1.66], "W56": [2.62, 0.34, -3.93], "W62": [-2.46, -1.04, -3.93], "W58": [-2.69, 1.67, -3.89], "W60": [2.85, -2.41, -3.84]}}}, "other_minima_without_the_electronic_search": {"r²SCAN": [{"eV_higher": 0.18}, {"eV_higher": 0.42}, {"eV_higher": 0.85}]}, "electrons": {"HSE06": {"oxide_edges_nearest_the_defect_in_the_clean_stack_eV": {"valence": -4.65, "conduction": 2.82}, "those_edges_as_the_layer_of_defects_shifts_them_eV": {"valence": -4.57, "conduction": 2.9}, "peaks_that_it_adds_in_that_gap": "none found", "bader_electrons_gained_by_the_electrode": 0.4, "bader_charges": {"Si142": 2.17, "W73": 0.52, "W74": 0.06}, "their_changes_from_the_clean_stack": {"Si142": -1.15, "W73": -0.19, "W74": -0.22}, "spin_on_the_near_atoms_muB": 0.0, "shift_of_the_oxide's_bands_eV_by_distance_from_that_interface": {"4 Å": 0.09, "7 Å": 0.05, "10 Å": 0.08, "13 Å": 0.01, "16 Å": 0.01}}, "LAK": {"oxide_edges_nearest_the_defect_in_the_clean_stack_eV": {"valence": -3.95, "conduction": 2.27}, "those_edges_as_the_layer_of_defects_shifts_them_eV": {"valence": -3.87, "conduction": 2.35}, "peaks_that_it_adds_in_that_gap": "none found", "bader_electrons_gained_by_the_electrode": 0.35, "bader_charges": {"Si142": 2.13, "W73": 0.52, "W74": 0.11}, "their_changes_from_the_clean_stack": {"Si142": -1.24, "W73": -0.18, "W74": -0.17}, "spin_on_the_near_atoms_muB": 0.0, "shift_of_the_oxide's_bands_eV_by_distance_from_that_interface": {"4 Å": 0.09, "7 Å": 0.04, "10 Å": 0.08, "13 Å": 0.01, "16 Å": 0.01}}, "r²SCAN": {"oxide_edges_nearest_the_defect_in_the_clean_stack_eV": {"valence": -3.85, "conduction": 2.51}, "those_edges_as_the_layer_of_defects_shifts_them_eV": {"valence": -3.77, "conduction": 2.59}, "peaks_that_it_adds_in_that_gap": "none found", "bader_electrons_gained_by_the_electrode": 0.38, "bader_charges": {"Si142": 2.17, "W73": 0.51, "W74": 0.07}, "their_changes_from_the_clean_stack": {"Si142": -1.17, "W73": -0.19, "W74": -0.2}, "spin_on_the_near_atoms_muB": 0.0, "shift_of_the_oxide's_bands_eV_by_distance_from_that_interface": {"4 Å": 0.09, "7 Å": 0.05, "10 Å": 0.08, "13 Å": 0.01, "16 Å": 0.01}}, "PBEsol": {"oxide_edges_nearest_the_defect_in_the_clean_stack_eV": {"valence": -3.49, "conduction": 2.14}, "those_edges_as_the_layer_of_defects_shifts_them_eV": {"valence": -3.42, "conduction": 2.21}, "peaks_that_it_adds_in_that_gap": "none found", "bader_electrons_gained_by_the_electrode": 0.39, "bader_charges": {"Si142": 2.14, "W73": 0.49, "W74": 0.04}, "their_changes_from_the_clean_stack": {"Si142": -1.11, "W73": -0.2, "W74": -0.22}, "spin_on_the_near_atoms_muB": 0.0, "shift_of_the_oxide's_bands_eV_by_distance_from_that_interface": {"4 Å": 0.08, "7 Å": 0.05, "10 Å": 0.08, "13 Å": 0.01, "16 Å": 0.01}}}, "in_a_second_code": {"about": "r²SCAN single points in VASP at 600 eV, on the same structures and 2×2×1 mesh, with and without spin, and with its own molecules' energies and our DFT code's step to the denser mesh.", "formation_energy_eV": 3.96, "shift_of_the_barrier_eV": 0.13}, "run_times": ["search of the defect's forms with the learned potential PET-MAD, 3 runs (209 to 211 atoms): 162 to 202 s each on 16 vCPUs (Intel Xeon).", "relaxation with r²SCAN in our DFT code, 22 runs (209 to 211 atoms): 64 to 659 s each on 16 vCPUs (AMD EPYC, Intel Xeon).", "single point with r²SCAN in our DFT code, 8 runs (209 to 211 atoms): 150 to 569 s each on 32 vCPUs (AMD EPYC, Intel Xeon).", "relaxations with a learned potential, and not DFT, 3 runs (209 to 211 atoms): 10 to 12 s each on one shared H100.", "single point with HSE06 in our DFT code, 4 runs (209 to 211 atoms): 108 to 160 s each on one H200.", "single point with LAK in our DFT code, 4 runs (209 to 211 atoms): 415 to 734 s each on 32 vCPUs (AMD EPYC).", "single point with PBEsol in our DFT code, 4 runs (209 to 211 atoms): 182 to 289 s each on 32 vCPUs (AMD EPYC).", "survey of an interstitial's places with the learned potential PET-MAD, 2 runs (211 atoms): 94 to 129 s each on 16 vCPUs (Intel Xeon)."]}